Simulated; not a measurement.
{"title": "The residual resistivity of RuAl (CsCl type) with H between the sites, 6.1 for each 100 of all its sites", "composition, at.%": {"Ru": 47.1, "Al": 47.1, "H": 5.8}, "the perfect crystal": "RuAl (CsCl type), Pm-3m (221)", "series": ["The residual resistivity of RuAl (CsCl type) with H between the sites", "The residual resistivity of RuAl (CsCl type) with defects, about 6 for each 100 of all the crystal's sites", "The residual resistivity of conductors with H between the sites, about 6 for each 100 of all the crystal's sites"], "method": "The Kubo–Greenwood formula, summed by our own script on the levels and velocities of plane-wave PAW DFT in VASP 6.6.1, in r²SCAN, PBEsol and LDA, all on structures that PBEsol relaxed at 400 eV on 2×2×2 k-points. Each method has one self-consistent run on each cell, on 8 other inequivalent k-points, at 400 eV, with a Gaussian smearing of 0.1 eV and the PBE PAW datasets H, Al and Ru. The runs have no spin, and no moments were tried. A periodic cell conducts perfectly by itself, so each one's conductivity, as a mean over directions, was summed with an added scattering rate η of 0.1 to 0.5 eV (a Lorentzian's half width), and fitted to 1/(ρ + aη) + cη. The result is the cells' mean ρ, and the extrapolation is our own. The atoms are at rest, so it leaves out phonons, as well as grain boundaries, surfaces, spin–orbit coupling and localisation beyond the cell.", "structures found by": "Three supercells of different shapes each had 106 Ru and 106 Al sites. In each, 13 H atoms were put at random, but at least 2.1 Å apart, on images of one place. That place is the lowest that the learned potential PET-MAD found for a lone one, by relaxing it from 4 holes and points between neighbours. Each cell was shaken and relaxed on PET-MAD, and PBEsol then relaxed its atoms and its cell. The disorder is frozen in, and wasn't annealed. We didn't calculate whether the crystal would hold so much, or would hold it in this form, so a real film may instead have other defects, clusters or a second phase.", "our tests": "We compared about 680 of our results with about 3 defects for each 100 sites, in PBEsol, with the dilute limit by another method and program, which they needn't match exactly. In hosts with ample carriers, about 530 defects with no spin gave a median of 0.99 times that limit, with four fifths between 0.78 and 1.22 times, and all between 0.3 and 2.5. Another 70 weak scatterers, whose limit is under 5 µΩ·cm, gave 0.8 to 2.3 times, and 34 that were run with spin 0.2 to 1.9. In semimetals and other hosts with few carriers, 46 gave 0.1 to 3.3 times. That leaves out the cases that we call unresolved and ten whose guests lay in another place, and no larger amount was compared. The functionals share these errors, so their spread is no bound on them.", "lab check": "This method narrowly passed its lab check on crystals. r²SCAN (or PBEsol, for three with moments) was off by a factor of 1.32 on average, where our limit for passing is 1.35, against the measured residual resistivities of 21 crystals with 2 to 26% of vacancies or solutes. It gave 0.6 to 1.3 times the measured value, but 3.5 times for one nitride whose perfect crystal is unstable. It put in the right order all ten pairs that differ only in amount, and whose measured values differ by over 20%. None had interstitials or exchanged atoms, and none was of NiAl, TiN, Ru, Mo, Rh or Ir.", "results": {"r²SCAN": {"the residual resistivity, in µΩ·cm": 4.4, "the same from each cell alone, µΩ·cm": [4.2, 4.2, 5.0], "the same from η of 0.2 to 0.6 eV, µΩ·cm": 4.9, "the same for the perfect crystal, which should give zero, µΩ·cm": 0.2, "states at the Fermi level, per eV and atom": 0.69, "the perfect crystal's states there": 0.78}, "PBEsol": {"the residual resistivity, in µΩ·cm": 4.4, "the same from each cell alone, µΩ·cm": [4.2, 4.1, 4.9], "the same from η of 0.2 to 0.6 eV, µΩ·cm": 4.9, "the same for the perfect crystal, which should give zero, µΩ·cm": 0.2, "states at the Fermi level, per eV and atom": 0.71, "the perfect crystal's states there": 0.81}, "LDA": {"the residual resistivity, in µΩ·cm": 4.3, "the same from each cell alone, µΩ·cm": [4.1, 4.1, 4.8], "the same from η of 0.2 to 0.6 eV, µΩ·cm": 4.9, "the same for the perfect crystal, which should give zero, µΩ·cm": 0.2, "states at the Fermi level, per eV and atom": 0.71, "the perfect crystal's states there": 0.81}}, "the methods' range, as % of their mean": 2, "the resistivity over the number of defects for each 100 of all the sites, µΩ·cm": {"r²SCAN": 0.72, "PBEsol": 0.72, "LDA": 0.7}, "the relaxed cells, in PBEsol": {"density, g/cm³": 7.95, "the perfect crystal's density, g/cm³": 8.06, "swelling over the perfect crystal with as many sites, % by volume (unsure by 0.5 points or more)": 1.5, "a guest's mean number of host atoms within 1.25 times its distance from the second nearest": {"Al": 2.0, "Ru": 2.0}, "the largest principal strain of any cell against the perfect crystal, at equal volumes, % (unsure by up to 2 points)": 0.1, "rms move of the atoms from their sites, Å": 0.05, "shortest and typical distance from an atom of the first element to the nearest of the second, Å": {"H–H": [1.85, 3.69], "H–Al": [1.83, 1.85], "H–Ru": [1.66, 1.67], "Al–Al": [2.84, 2.94], "Al–Ru": [2.48, 2.57], "Ru–Ru": [2.88, 2.96]}}, "the first cell": {"vectors, Å": [[-0.001, -11.959, 5.994], [2.99, -5.981, -11.99], [14.944, 2.991, 2.996]], "atoms, Å": [["H", 5.3, -7.46, -6.01], ["H", 3.62, -7.47, 2.99], ["H", 3.52, -4.48, 0.03], ["H", 6.65, -4.47, -3.0], ["H", 7.49, -8.31, -6.01], ["H", 3.63, -10.47, -2.97], ["H", 12.62, -13.47, -3.02], ["H", 13.43, -8.97, 2.33], ["H", 9.54, -10.47, 0.01], ["H", 2.99, -12.56, -1.48], ["H", 15.61, -1.5, -3.0], ["H", 2.43, -8.95, 1.51], ["H", 14.94, -7.47, -6.59], ["Al", 4.45, -10.47, -7.51], ["Al", 4.47, -16.44, -4.52], ["Al", 4.51, -13.46, -4.52], ["Al", 4.59, -13.51, -1.49], ["Al", 4.52, -10.48, -4.58], ["Al", 4.58, -10.48, -1.4], ["Al", 4.53, -10.47, 1.51], ["Al", 4.51, -10.5, 4.52], ["Al", 4.43, -7.47, -7.62], ["Al", 4.42, -7.48, -4.4], ["Al", 4.51, -7.48, -1.49], ["Al", 4.56, -7.47, 1.4], ["Al", 4.55, -7.46, 4.6], ["Al", 4.47, -4.48, -7.51], ["Al", 4.46, -4.48, -4.5], ["Al", 4.52, -4.47, -1.55], ["Al", 4.55, -4.48, 1.57], ["Al", 7.5, -10.48, -7.51], ["Al", 4.48, -13.46, 1.48], ["Al", 4.49, -1.47, -1.49], ["Al", 4.49, -1.49, 1.51], ["Al", 7.48, -16.45, -4.51], ["Al", 7.48, -13.46, -4.5], ["Al", 7.46, -13.48, -1.53], ["Al", 7.48, -10.48, -4.48], ["Al", 7.47, -10.48, -1.51], ["Al", 7.47, -10.46, 1.52], ["Al", 7.47, -10.47, 4.49], ["Al", 7.48, -7.41, -7.63], ["Al", 7.5, -7.43, -4.39], ["Al", 7.47, -7.46, -1.51], ["Al", 7.47, -7.46, 1.52], ["Al", 7.48, -7.48, 4.5], ["Al", 10.46, -13.46, -4.51], ["Al", 7.5, -4.48, -7.52], ["Al", 7.56, -4.48, -4.59], ["Al", 7.54, -4.47, -1.39], ["Al", 7.48, -4.49, 1.5], ["Al", 7.49, -4.49, 4.48], ["Al", 7.48, -13.48, 1.51], ["Al", 7.48, -1.5, -1.49], ["Al", 7.48, -1.49, 1.5], ["Al", 10.48, -7.47, -7.51], ["Al", 7.47, -10.47, 7.46], ["Al", 10.46, -13.46, -1.52], ["Al", 10.47, -10.46, -4.49], ["Al", 10.5, -10.45, -1.57], ["Al", 10.5, -10.48, 1.59], ["Al", 10.45, -10.49, 4.51], ["Al", 10.47, -7.47, -4.48], ["Al", 10.47, -7.48, -1.51], ["Al", 10.48, -7.47, 1.51], ["Al", 10.45, -7.45, 4.5], ["Al", 13.5, -13.46, -4.62], ["Al", 10.45, -4.5, -7.48], ["Al", 10.46, -4.49, -4.51], ["Al", 10.46, -4.47, -1.49], ["Al", 10.47, -4.49, 1.51], ["Al", 10.44, -4.48, 4.49], ["Al", 10.47, -1.5, -4.48], ["Al", 10.46, -1.5, -1.5], ["Al", 10.46, -1.48, 1.51], ["Al", 13.35, -7.48, -7.55], ["Al", 10.47, 1.49, 1.48], ["Al", 13.48, -13.47, -1.4], ["Al", 13.44, -10.47, -4.5], ["Al", 13.45, -10.47, -1.5], ["Al", 13.42, -10.57, 1.43], ["Al", 13.43, -10.48, 4.52], ["Al", 13.44, -7.47, -4.49], ["Al", 13.44, -7.47, -1.5], ["Al", 13.44, -7.36, 1.44], ["Al", 13.45, -7.46, 4.51], ["Al", 13.44, -7.47, 7.49], ["Al", 13.44, -4.49, -7.49], ["Al", 13.41, -4.48, -4.5], ["Al", 13.43, -4.49, -1.49], ["Al", 13.44, -4.48, 1.49], ["Al", 13.46, -4.48, 4.48], ["Al", 16.44, -10.48, -4.48], ["Al", 13.43, -1.51, -4.51], ["Al", 13.43, -1.51, -1.48], ["Al", 13.43, -1.49, 1.5], ["Al", 13.52, -1.49, 4.43], ["Al", 13.43, 1.49, 1.51], ["Al", 16.43, -4.48, -7.52], ["Al", 16.43, -13.45, -1.52], ["Al", 16.4, -10.48, -1.53], ["Al", 16.35, -10.53, 1.49], ["Al", 1.5, -13.48, 1.53], ["Al", 16.43, -7.47, -4.47], ["Al", 16.41, -7.46, -1.53], ["Al", 1.45, -10.47, -1.5], ["Al", 1.42, -10.52, 1.52], ["Al", 1.47, -10.5, 4.52], ["Al", 16.47, -4.47, -4.49], ["Al", 16.44, -4.47, -1.51], ["Al", 1.45, -7.47, -1.5], ["Al", 1.4, -7.39, 1.51], ["Al", 4.46, -13.44, -7.48], ["Al", 16.49, -1.49, -4.61], ["Al", 1.55, -4.48, -4.38], ["Al", 1.48, -4.47, -1.51], ["Al", 1.46, -4.47, 1.49], ["Al", 1.48, -1.47, -1.52], ["Al", 4.47, -7.47, -10.48], ["Ru", 17.9, -8.96, -5.98], ["Ru", 17.92, -2.99, -9.0], ["Ru", 2.98, -14.95, -6.0], ["Ru", 3.0, -14.92, -3.02], ["Ru", 2.98, -11.97, -5.99], ["Ru", 2.96, -12.01, -3.07], ["Ru", 2.98, -11.94, 0.07], ["Ru", 3.0, -11.94, 2.99], ["Ru", 2.96, -8.98, -9.01], ["Ru", 3.0, -8.96, -6.0], ["Ru", 2.95, -8.94, -2.97], ["Ru", 3.0, -8.97, -0.06], ["Ru", 2.99, -9.03, 3.08], ["Ru", 2.98, -5.97, -9.03], ["Ru", 2.99, -5.97, -6.0], ["Ru", 2.99, -5.99, -2.96], ["Ru", 2.96, -6.05, 0.0], ["Ru", 2.97, -5.93, 2.99], ["Ru", 2.98, -2.99, -6.0], ["Ru", 3.0, -2.97, -2.97], ["Ru", 2.96, -2.91, 0.0], ["Ru", 2.98, -0.01, 0.01], ["Ru", 5.98, -14.96, -6.01], ["Ru", 5.99, -14.97, -3.02], ["Ru", 5.99, -11.96, -6.01], ["Ru", 5.97, -11.96, -3.0], ["Ru", 6.01, -11.98, 0.01], ["Ru", 5.99, -11.98, 3.0], ["Ru", 5.98, -8.98, -9.01], ["Ru", 5.96, -9.02, -6.02], ["Ru", 5.98, -8.97, -3.0], ["Ru", 6.02, -8.97, 0.01], ["Ru", 5.98, -8.96, 3.01], ["Ru", 5.99, -8.98, 6.0], ["Ru", 5.97, -5.95, -9.02], ["Ru", 5.99, -5.94, -6.01], ["Ru", 5.97, -6.01, -3.0], ["Ru", 5.99, -5.96, -0.01], ["Ru", 5.99, -5.99, 3.01], ["Ru", 5.99, -3.02, -5.99], ["Ru", 5.97, -2.94, -3.0], ["Ru", 5.97, -2.98, 0.01], ["Ru", 6.0, -2.98, 3.0], ["Ru", 5.99, -0.01, 0.0], ["Ru", 8.98, -14.95, -3.01], ["Ru", 8.99, -11.95, -5.98], ["Ru", 8.97, -11.97, -3.0], ["Ru", 8.94, -12.03, 0.0], ["Ru", 8.96, -11.97, 3.0], ["Ru", 9.02, -8.98, -6.0], ["Ru", 8.97, -8.97, -2.99], ["Ru", 8.95, -8.9, 0.01], ["Ru", 8.97, -8.97, 3.0], ["Ru", 8.96, -8.97, 5.98], ["Ru", 8.99, -5.96, -9.02], ["Ru", 8.98, -6.01, -6.01], ["Ru", 8.98, -5.95, -2.98], ["Ru", 8.99, -6.0, 0.02], ["Ru", 8.97, -5.98, 3.0], ["Ru", 8.99, -2.97, -6.01], ["Ru", 8.97, -3.0, -2.99], ["Ru", 8.98, -2.97, 0.02], ["Ru", 8.96, -3.0, 2.98], ["Ru", 8.97, -0.01, 0.0], ["Ru", 11.94, -15.01, -3.01], ["Ru", 11.95, -11.96, -6.0], ["Ru", 11.95, -11.93, -3.01], ["Ru", 11.92, -11.97, -0.02], ["Ru", 11.96, -11.98, 3.01], ["Ru", 11.95, -8.96, -5.99], ["Ru", 11.97, -8.97, -3.0], ["Ru", 11.95, -8.97, 0.01], ["Ru", 11.91, -8.96, 3.03], ["Ru", 11.96, -8.98, 5.98], ["Ru", 11.95, -5.96, -9.01], ["Ru", 11.95, -5.99, -5.99], ["Ru", 11.95, -5.97, -2.99], ["Ru", 11.93, -5.97, -0.01], ["Ru", 11.95, -5.97, 3.01], ["Ru", 11.97, -5.95, 5.98], ["Ru", 11.94, -3.0, -6.0], ["Ru", 11.95, -2.99, -2.99], ["Ru", 11.94, -2.98, 0.01], ["Ru", 11.95, -2.99, 3.0], ["Ru", 11.95, -0.01, 0.01], ["Ru", 11.94, 0.0, 3.01], ["Ru", 14.93, -14.94, -3.0], ["Ru", 14.92, -11.98, -3.01], ["Ru", 14.94, -11.98, -0.02], ["Ru", 14.92, -11.94, 3.01], ["Ru", 14.94, -9.03, -5.98], ["Ru", 14.93, -8.97, -3.01], ["Ru", 14.92, -8.97, 0.0], ["Ru", 14.97, -9.0, 3.01], ["Ru", 14.92, -8.98, 6.0], ["Ru", 14.94, -5.92, -5.97], ["Ru", 14.93, -5.96, -3.01], ["Ru", 14.95, -5.96, -0.03], ["Ru", 14.94, -5.98, 3.0], ["Ru", 14.94, -5.98, 6.0], ["Ru", 14.95, -3.02, -5.99], ["Ru", 14.92, -3.04, -3.0], ["Ru", 14.93, -2.99, 0.0], ["Ru", 14.93, -2.98, 2.96], ["Ru", 14.93, 0.0, 0.01], ["Ru", 14.95, 0.02, 2.97]]}, "run_times": ["relaxations with the learned potential PET-MAD, and not DFT, 5 runs (55 to 225 atoms): 28 to 81 s each on 4 vCPUs (AMD EPYC).", "PBEsol relaxation, in VASP, 4 runs (212 to 225 atoms): 563 to 2,212 s each on 32 vCPUs (AMD EPYC).", "r²SCAN single point with optical matrix elements, in VASP, 6 runs (212 to 225 atoms): 1,746 to 2,964 s each on 32 vCPUs (AMD EPYC).", "PBEsol single point with optical matrix elements, in VASP, 6 runs (212 to 225 atoms): 965 to 2,095 s each on 32 vCPUs (AMD EPYC, Intel Xeon).", "LDA single point with optical matrix elements, in VASP, 6 runs (212 to 225 atoms): 1,049 to 1,999 s each on 32 vCPUs (AMD EPYC, Intel Xeon)."]}